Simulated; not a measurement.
{"formula": "CaYZn", "space_group": "I4mm", "property": "optical response and colour of a metal", "method": {"name": "r²SCAN", "program": "dft", "known_error": "In our tests on 21 metals, its reflectance near 633 nm missed the measured one by 4 percentage points in the median, but by 19 to 28 in copper, TiN and AuAl₂, and in an earlier test by 38 in VN."}, "notes": ["The spectrum is that of independent particles, without local fields or spin–orbit coupling. The free electrons' damping isn't calculated, but taken as 0.1 eV. The transitions between bands are smeared by 0.1 eV, and their lifetimes, which would smooth peaks and dips, are left out.", "A reflectance is a flat surface's at normal incidence, and the colour is that of its mirror reflection in daylight. They and ε are means over polarisations. The film is free-standing and has that mean ε, and the sunlight is AM1.5G. The sphere is far smaller than the wavelength, and a value for a range is a mean over photon energy. The dip is the lowest clear local minimum from 390 to 750 nm, and its place is only rough.", "The lowest plasmon is taken as the first energy at which ε₁ rises through zero with an ε₂ under 2, or under 5 if that zero is sharp. The strongest peak of energy loss can lie far higher. Over 8 eV ε₁ often grazes zero, so the plasmon can be many eV wide, and another zero could have counted. Its energy hasn't been tested against measurement."], "structure": {"cell": {"a": 3.606, "c": 13.032}, "sites": [["Ca", "2a", 0, 0, 0], ["Y", "2a", 0, 0, 0.2711], ["Zn", "2a", 0, 0, 0.6474]], "relaxed_in": "r²SCAN", "starting_structure": "a calculated one from the Alexandria database"}, "values": {"unscreened_plasma_energy_of_free_electrons_eV": 2.97, "polarisation_of_plasmon_and_onset": "none, as they are those of the mean ε", "lowest_plasmon_eV": 11.37, "interband_onset_eV": null, "reflectance_percent": {"450 nm": 53, "550 nm": 60, "633 nm": 54, "650 nm": 57}, "permittivity_at_633_nm": {"ε1": -4.5, "ε2": 11}, "dip_in_reflectance": {"wavelength_nm": 410, "reflectance_percent": 39}, "interband_ε2": {"0.5 eV": 42, "0.75 eV": 45, "1 eV": 44, "1.25 eV": 24, "1.5 eV": 25, "2 eV": 12, "3 eV": 5.6, "5 eV": 4.5}, "plasmonic_quality_−ε1/ε2_at_633_nm": 0.41, "colour_CIELAB": {"L*": 80, "a*": -5, "b*": 5, "C*": 7}, "sunlight_absorbed_by_an_opaque_piece_percent": 39, "daylight_through_a_10_nm_film_percent": 36, "width_of_hyperbolic_range_eV": 0.0, "absorption_of_a_small_sphere_in_water_um2_per_um3": {"400 to 700 nm": 32, "700 to 1350 nm": 5.7}, "mean_interband_ε2_from_800_to_2500_nm": 37}, "ground_state": {"method": "r²SCAN", "program": "dft", "energy_above_hull_meV_per_atom": 75, "magnetic_order": "none"}, "notes_on_the_results": {"notes": ["The mean ε₁ first rises through zero at 0.49 eV, but with an ε₂ of 50 that is too damped to count as a plasmon. The lowest zero that is sharp, or has little loss, is the plasmon at 11.37 eV.", "Up to 8 eV, the mean ε₂ of the transitions between bands has local peaks of 57 at 0.9 eV, 6.5 at 4.2 eV and 4.6 at 6.3 eV. It is already over 1 at 0.3 eV, the lowest energy that is looked at, so no onset is given. A clear window, in which it stays under 1 just above the plasmon, is looked for only where the plasmon lies under 5 eV.", "At 633 nm, depending on the polarisation, it reflects 56% across c and 48% along c, a contrast of 9 points by the unrounded values.", "Between 0.5 and 5 eV, a small sphere of it in water absorbs with its most prominent peak at 3.76 eV, where its cross-section for each volume is 74 μm² per μm³ and ε is −1.3 + 4.4i. By 5 eV that cross-section has risen further, to 98. The sphere's plasmon needs ε₁ near −3.5 and a small ε₂.", "From 4.15 eV to 4.87 eV, ε₁ is negative for one polarisation and positive for another, and that is the widest of several such stretches. But to count as hyperbolic it has to be larger in size than ε₂ in both, and no such range is 0.05 eV wide. Within that stretch it comes nearest at 4.56 eV, where ε is −2.5 + 4.4i across c and 1.4 + 4.5i along c."]}, "run_times": {"this_property": ["r²SCAN single point with independent-particle optics (3 atoms, 800 k-points, 400-point k-mesh for the optics, 51 bands, k·p interpolation between the k-points): 34 s on 4 vCPUs (AMD EPYC)."]}}